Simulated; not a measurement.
{"formula": "Ir2Zn3Al8", "space_group": "Cmmm", "property": "optical response and colour of a metal", "method": {"name": "r²SCAN", "program": "dft", "known_error": "In our tests on 21 metals, its reflectance near 633 nm missed the measured one by 4 percentage points in the median, but by 19 to 28 in copper, TiN and AuAl₂, and in an earlier test by 38 in VN."}, "notes": ["The spectrum is that of independent particles, without local fields or spin–orbit coupling. The free electrons' damping isn't calculated, but taken as 0.1 eV. The transitions between bands are smeared by 0.1 eV, and their lifetimes, which would smooth peaks and dips, are left out.", "A reflectance is a flat surface's at normal incidence, and the colour is that of its mirror reflection in daylight. They and ε are means over polarisations. The film is free-standing and has that mean ε, and the sunlight is AM1.5G. The sphere is far smaller than the wavelength, and a value for a range is a mean over photon energy. The dip is the lowest clear local minimum from 390 to 750 nm, and its place is only rough.", "The lowest plasmon is taken as the first energy at which ε₁ rises through zero with an ε₂ under 2, or under 5 if that zero is sharp. The strongest peak of energy loss can lie far higher. Over 8 eV ε₁ often grazes zero, so the plasmon can be many eV wide, and another zero could have counted. Its energy hasn't been tested against measurement."], "structure": {"cell": {"a": 8.295, "b": 12.044, "c": 4.296}, "sites": [["Ir", "4i", 0, 0.221, 0], ["Zn", "2a", 0, 0, 0], ["Zn", "4h", 0.2922, 0, 0.5], ["Al", "4j", 0, 0.1187, 0.5], ["Al", "4j", 0, 0.3385, 0.5], ["Al", "8p", 0.2204, 0.3665, 0]], "relaxed_in": "r²SCAN", "starting_structure": "a calculated one from the Alexandria database"}, "values": {"unscreened_plasma_energy_of_free_electrons_eV": 5.32, "least_unscreened_plasma_energy_over_polarisations_eV": 4.59, "polarisation_of_plasmon_and_onset": "along c", "lowest_plasmon_eV": 16.75, "interband_onset_eV": null, "reflectance_percent": {"450 nm": 55, "550 nm": 49, "633 nm": 48, "650 nm": 50}, "permittivity_at_633_nm": {"ε1": -0.58, "ε2": 13}, "dip_in_reflectance": {"wavelength_nm": 610, "reflectance_percent": 48}, "interband_ε2": {"0.5 eV": 87, "0.75 eV": 54, "1 eV": 32, "1.25 eV": 17, "1.5 eV": 13, "2 eV": 13, "3 eV": 15, "5 eV": 9.9}, "plasmonic_quality_−ε1/ε2_at_633_nm": 0.04, "colour_CIELAB": {"L*": 76, "a*": 1, "b*": -5, "C*": 5}, "sunlight_absorbed_by_an_opaque_piece_percent": 36, "daylight_through_a_10_nm_film_percent": 28, "width_of_hyperbolic_range_eV": 0.0, "absorption_of_a_small_sphere_in_water_um2_per_um3": {"400 to 700 nm": 15, "700 to 1350 nm": 6.1}, "mean_interband_ε2_from_800_to_2500_nm": 37}, "ground_state": {"method": "r²SCAN", "program": "dft", "energy_above_hull_meV_per_atom": 61, "magnetic_order": "none"}, "notes_on_the_results": {"notes": ["The free electrons' plasma energy is 5.32 eV (5.0 along a, 4.6 along b and 6.2 along c). The plasmon is given for light polarised along c, where the crystal conducts best. That polarisation's ε₁ first rises through zero at 2.42 eV, but with an ε₂ of 14 that is too damped to count as a plasmon. The lowest zero that is sharp, or has little loss, is the plasmon at 16.75 eV.", "Up to 8 eV, the mean ε₂ of the transitions between bands has a local peak of 19 at 2.6 eV. For light polarised along c, the ε₂ of the transitions between bands is already over 1 at 0.3 eV, the lowest energy that is looked at, so no onset is given. A clear window, in which it stays under 1 just above the plasmon, is looked for only where the plasmon lies under 5 eV.", "At 633 nm, by axis, ε is −0.45 + 17i along a, 4.3 + 10i along b and −5.6 + 12i along c. Depending on the polarisation, it reflects 52% along a, 37% along b and 57% along c, a contrast of 20 points.", "The absorption of a small sphere of it in water has no strong, clear peak between 0.5 and 5 eV, but rises to 59 μm² per μm³ by 5 eV. The sphere's plasmon needs ε₁ near −3.5 and a small ε₂.", "From 1.81 eV to 2.74 eV, ε₁ is negative for one polarisation and positive for another, and that is the widest of several such stretches. But to count as hyperbolic it has to be larger in size than ε₂ in both, and no such range is 0.05 eV wide. Within that stretch it comes nearest at 1.97 eV, where ε is −0.30 + 17i along a, 4.6 + 10i along b and −5.4 + 12i along c."]}, "run_times": {"this_property": ["r²SCAN single point with independent-particle optics (13 atoms, 288 k-points, 144-point k-mesh for the optics, 124 bands, k·p interpolation between the k-points): 2.2 min on 4 vCPUs (Intel Xeon)."]}}